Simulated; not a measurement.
{"formula": "Ag2CdO4", "space_group": "I4_1/amd", "property": "lattice thermal conductivity", "of": {"temperature_K": 300}, "method": {"name": "the phonons' Boltzmann equation with three-phonon, four-phonon and isotope scattering, and wave-like tunnelling between branches, on forces from r²SCAN", "program": "The DFT code, phono3py 4.13 and FourPhonon 1.3, with our own scripts for the force constants", "known_error": "In our test of r²SCAN near 300 K on 44 crystals that are bonded in three dimensions, it lay typically 13% above single crystals' measured values and 50% above polycrystals', and one in ten was off by a factor of 2."}, "notes": ["The conductivity is a mean over directions, for the perfect lattice as it is at 0 K, whether or not that survives to this temperature.", "The force constants were fitted to the forces in 72 randomly displaced supercells, with Born charges found by perturbation theory with r²SCAN.", "The strongest bonds set the cubic forces' share, which says little of a loosely held atom.", "The carriers' medians are weighted by the heat that each mode carries, and that of the free path needn't be the product of the other two. These medians follow whichever modes still carry the heat, so more scattering can raise them.", "The carriers' speed along a direction is only its part that way, and the figures that name no direction are of the mean.", "Branches are counted from the lowest at each wavevector.", "The phonons' mesh has 490 wavevectors, and a listed mode's share of the heat is that of all its equivalent wavevectors together. The modes nearest Γ also stand for the longer waves that the mesh misses, so their shares, and those of the lowest frequencies, depend on the mesh.", "Tunnelling between branches is in the conductivity, and is left out of the shares of the heat and of the medians.", "The crystal is taken as perfectly ordered, and any mixing of its elements on one kind of site, as in a solid solution, would usually lower the conductivity, and greatly if their masses differ widely.", "Wavevectors q are in the reciprocal axes of the conventional cell.", "The remaining notes are on the crystal's structure and ground state.", "The gap of an oxide of Zn, Cd, In or tetravalent Sn in r²SCAN is often half the real one."], "values": {"conductivity_W_per_m_K": 12, "conductivity_by_axis_W_per_m_K": {"a": 18, "b": 18, "c": 2.5}, "isotopically_pure_conductivity_W_per_m_K": 13, "conductivity_in_100_nm_grains_W_per_m_K": 9.4, "conductivity_by_axis_within_one_100_nm_grain_W_per_m_K": {"a": 13, "b": 13, "c": 1.3}, "frequency_below_which_heat_is_carried_in_100_nm_grains_cm-1": {"50%": 103, "90%": 235}, "percent_of_heat_by_the_lowest_three_branches_in_100_nm_grains": 31, "lattice_thermal_diffusivity_mm2_per_s": 5.4, "isochoric_heat_capacity_MJ_per_m3_K": 2.32, "heat_carriers": {"median_free_path_nm": 29, "median_speed_km_per_s": 3.5, "median_lifetime_ps": 6.0, "percent_of_heat_capacity_that_carries_half_the_heat": 4.6}, "heat_carriers_along_the_best_direction": {"median_speed_km_per_s": 3.4, "median_lifetime_ps": 5.8, "percent_of_heat_capacity_that_carries_half_the_heat": 2.1}, "heat_carriers_along_the_worst_direction": {"median_speed_km_per_s": 1.3, "median_lifetime_ps": 49, "percent_of_heat_capacity_that_carries_half_the_heat": 0.17}, "frequency_below_which_heat_is_carried_cm-1": {"50%": 80, "90%": 205}, "percent_of_heat_by_frequency_cm-1": {"0 to 50": 22, "50 to 75": 27, "75 to 100": 1, "100 to 125": 11, "125 to 150": 1, "150 to 175": 16, "175 to 200": 2, "200 to 225": 9, "225 to 250": 6, "over 250": 4}, "percent_of_heat_by_branch": {"1": 7, "2": 18, "3": 13, "4": 7, "5": 4, "6": 1, "7 to 42": 50}, "modes_that_carry_the_most_heat": [{"branch": 3, "at": "q = (2/7, 1/7, 4/5)", "equivalent_wavevectors": 16, "frequency_cm-1": 58, "speed_km_per_s": 5.1, "lifetime_ps": 13, "percent_of_heat": 2.3}, {"branch": 3, "at": "q = (2/7, 1/7, 3/5)", "equivalent_wavevectors": 16, "frequency_cm-1": 59, "speed_km_per_s": 4.9, "lifetime_ps": 11, "percent_of_heat": 1.8}, {"branch": 2, "at": "q = (4/7, 1/7, 1/5)", "equivalent_wavevectors": 16, "frequency_cm-1": 56, "speed_km_per_s": 4.7, "lifetime_ps": 11, "percent_of_heat": 1.6}, {"branch": 2, "at": "q = (2/7, 1/7, 1/5)", "equivalent_wavevectors": 16, "frequency_cm-1": 40, "speed_km_per_s": 2.8, "lifetime_ps": 25, "percent_of_heat": 1.3}, {"branch": 2, "at": "q = (1/7, 1/7, 1/5)", "equivalent_wavevectors": 8, "frequency_cm-1": 31, "speed_km_per_s": 2.2, "lifetime_ps": 63, "percent_of_heat": 1.3}, {"branch": 3, "at": "q = (2/7, 1/7, 1)", "equivalent_wavevectors": 8, "frequency_cm-1": 58, "speed_km_per_s": 5.2, "lifetime_ps": 14, "percent_of_heat": 1.3}, {"branch": 3, "at": "q = (2/7, 1/7, 2/5)", "equivalent_wavevectors": 16, "frequency_cm-1": 59, "speed_km_per_s": 4.3, "lifetime_ps": 8.6, "percent_of_heat": 1.1}, {"branch": 2, "at": "q = (3/7, 1/7, 3/5)", "equivalent_wavevectors": 16, "frequency_cm-1": 55, "speed_km_per_s": 3.8, "lifetime_ps": 11, "percent_of_heat": 1.1}], "heat_capacity_weighted_anharmonic_linewidth_percent_of_frequency": 2.0, "cubic_forces_at_classical_thermal_displacements_percent_of_harmonic": 18, "four_phonon_percent_of_heat_carrying_phonons_scattering": 8, "tunnelling_percent_of_conductivity": 5}, "structure": {"origin_choice": 2, "cell": {"a": 5.91, "c": 11.531}, "sites": [["Ag", "8c", 0, 0, 0], ["Cd", "4b", 0, 0.25, 0.375], ["O", "16h", 0, 0.02, 0.7554]], "relaxed_in": "r²SCAN", "starting_structure": "a calculated one from the Materials Project"}, "ground_state": {"method": "r²SCAN", "program": "dft", "energy_above_hull_meV_per_atom": 117, "magnetic_order": "none"}, "notes_on_the_results": {"notes": ["The conductivity would be 9% higher without four-phonon scattering, and 8% lower in the relaxation-time approximation.", "Our own correction for the longest sound waves, which phono3py's mesh samples poorly, gives 4% of the conductivity.", "The grains' walls are taken to scatter every phonon. The conductivity in grains includes 0.67 W/(m K) of tunnelling, which was calculated again with the walls' scattering added to the modes' widths. The values by axis within one grain include tunnelling.", "Tunnelling isn't calculated again for the mean values without four-phonon scattering and with one isotope of each element, but is held at 0.68 W/(m K).", "By the fitted force constants, the lowest optical mode at Γ is 38 cm⁻¹, moving the atoms mostly perpendicular to c, with 60% of its kinetic energy on Ag, 23% on Cd and 17% on O; and the lowest mode of the waves that double the cell, at q = (1/2, 0, 1/2), is 22 cm⁻¹, moving the atoms mostly perpendicular to c, with 77% of its kinetic energy on Ag and 23% on O. Under 40 cm⁻¹ the fit can be off by tens of cm⁻¹, and can hide a weak instability. A mode can be low because its atoms are heavy, so these shares needn't show which atom is held most loosely.", "A separate calculation of its harmonic spectrum, by frozen waves, found no imaginary mode at its own wavevectors.", "The remaining notes are on the crystal's structure and ground state.", "The crystal lies 117 meV per atom above another structure of this formula, one built by analogy with a form of Cu₂CdO₄, in space group I4_1/a."]}, "run_times": {"this_property": ["Drawing of randomly displaced supercells: 2 s on 4 vCPUs (AMD EPYC).", "r²SCAN single point, 72 runs: from 8 s (56 atoms, 9 k-points) to 38 s (70 atoms, 12 k-points) on 16 vCPUs, summing to 21 min.", "r²SCAN single point, 4 runs (42 atoms, 9 k-points): 15 to 19 s each on 4 vCPUs (AMD EPYC), summing to 67 s.", "r²SCAN DFPT permittivity and Born charges with their ground state (14 atoms, 147 k-points, further k-points of its own for the field's response): 63 s on 4 vCPUs (Intel Xeon 6975P-C).", "phono3py and FourPhonon, phonon Boltzmann transport with three-phonon scattering and randomly sampled four-phonon processes, after a fit of force constants to given forces (14 atoms, 490 three-phonon q-points): 3.9 min on 16 vCPUs (AMD EPYC).", "Together these used 6.7 vCPU-hours."]}}